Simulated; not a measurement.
{"formula": "SrLaCu2O5", "space_group": "P4/mmm", "property": "band gap", "method": {"name": "HSE06, without phonons or spin–orbit coupling", "program": "dft", "known_error": "In our tests on nine magnetic oxides of copper, HSE06's gap was always wider than the measured one, by 1.4 eV on average."}, "notes": ["Whether the gap is direct is judged in the zone of the magnetic cell, which is twice as large as the crystal's primitive cell and folds its bands.", "HSE06 can hold up moments and open a false gap in a compound of more than divalent copper that is really a metal.", "The remaining notes are on the crystal's structure and ground state.", "Without a U, r²SCAN can turn an insulating oxide or halide with moments into a metal.", "r²SCAN can give a metal moments that are too large, or that the real one lacks, and can choose the wrong order."], "values": {"band_gap_eV": 1.12, "gap_type": "indirect", "least_direct_gap_eV": 1.7, "sizes_of_the_largest_moments_within_atomic_spheres_μB": {"Cu": 0.8, "O": 0.39}}, "structure": {"cell": {"a": 3.88, "c": 7.574}, "sites": [["Sr", "1a", 0, 0, 0], ["La", "1b", 0, 0, 0.5], ["Cu", "2h", 0.5, 0.5, 0.2565], ["O", "1c", 0.5, 0.5, 0], ["O", "4i", 0, 0.5, 0.291]], "relaxed_in": "r²SCAN", "starting_structure": "a calculated one from the Alexandria database"}, "ground_state": {"method": "r²SCAN", "program": "dft", "energy_above_hull_meV_per_atom": 52, "band_gap_eV": 0.0, "magnetic_order": "antiferromagnetic"}, "notes_on_the_results": {"notes": ["The structure was relaxed as a metal's, since r²SCAN leaves it no gap."]}, "run_times": {"this_property": ["HSE06 single point with band energies, 2 runs (18 atoms, 75 k-points, spin-polarised): 63 s (bands at 6 k-points) and 79 s (bands at 5 k-points) on 16 vCPUs (Intel Xeon)."]}}